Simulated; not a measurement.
{"formula": "YTiAu4", "space_group": "P4/mmm", "property": "magnetic ordering temperature, exchange couplings and magnons", "method": {"name": "r²SCAN linear response, with a classical Monte Carlo", "program": "The DFT code and UppASD 6.0.2"}, "notes": ["The spins are turned slightly, with all the electrons free to relax, and the energy is mapped on E = −Σ J e·e over pairs of unit vectors, so a positive J favours parallel spins.", "The Curie–Weiss temperature is much rougher than an ordering temperature, and can have the wrong sign where couplings compete.", "A coupling's neighbours are the number of such pairs that an atom of its first site has, on average.", "The values leave out spin–orbit coupling.", "The remaining notes are on the crystal's structure and ground state.", "r²SCAN can give a metal moments that are too large, or that the real one lacks, and can choose the wrong order."], "caution": "Some of these results are doubtful; see the notes after them.", "structure": {"cell": {"a": 3.569, "c": 8.866}, "sites": [["Y", "1a", 0, 0, 0], ["Ti", "1d", 0.5, 0.5, 0.5], ["Au", "2g", 0, 0, 0.3443], ["Au", "2h", 0.5, 0.5, 0.1803]], "relaxed_in": "r²SCAN", "starting_structure": "a calculated one from the Alexandria database"}, "values": {"neel_temperature_K": 84, "mean_field_temperature_K": 122, "curie_weiss_temperature_K": 104, "model_keeps_the_order": true, "magnon_bandwidth_meV": 137, "fastest_magnon_speed_km_per_s": 9.4, "mean_spins_with_what_they_induce_μB": {"Ti": 0.73}, "chief_couplings": [{"pair": "Ti–Ti", "distance_Å": 3.57, "neighbours": 4, "spins": "parallel", "J_meV": 5.05}, {"pair": "Ti–Ti", "distance_Å": 5.05, "neighbours": 4, "spins": "parallel", "J_meV": 1.46}, {"pair": "Ti–Ti", "distance_Å": 7.14, "neighbours": 4, "spins": "parallel", "J_meV": 2.2}, {"pair": "Ti–Ti", "distance_Å": 7.98, "neighbours": 8, "spins": "parallel", "J_meV": -0.33}, {"pair": "Ti–Ti", "distance_Å": 9.56, "neighbours": 8, "spins": "opposed", "J_meV": -0.5}, {"pair": "Ti–Ti", "distance_Å": 10.2, "neighbours": 8, "spins": "opposed", "J_meV": 0.44}, {"pair": "Ti–Ti", "distance_Å": 10.71, "neighbours": 4, "spins": "parallel", "J_meV": -1.22}]}, "ground_state": {"method": "r²SCAN", "program": "dft", "energy_above_hull_meV_per_atom": 46, "magnetic_order": "antiferromagnetic", "kind_of_order_is_decided_in_this_method": false}, "notes_on_the_results": {"notes": ["In this calculation it is a metal.", "All of one atom's couplings add up to: Ti +31.6 meV. In such a sum each counts as positive where it favours this order. The model fades them out between 12 and 24 Å, and each sum is of the faded ones, though the chief couplings are given whole. In the model, parallel spins lie 2.4 meV per spin above this order, with the structure held.", "In the model this order is stable against every small turn, so no spiral, canting or other order lies lower.", "Moments this small change their size as they turn, which the model leaves out, so the temperatures may be wrong by a factor of two or more. Couplings that oppose this order cancel 32% of those that favour it. The Monte Carlo's figure is sensitive to errors in that share.", "The magnons are from linear spin-wave theory without anisotropy. The higher magnons would be broadened by the electrons' spin flips. The model holds these small moments at a fixed size, so its magnons may be far off.", "The response is on a k-mesh of 400 points, with a smearing of 0.1 eV.", "A metal's distant couplings converge slowly. In our test on 142 metals of up to 16 atoms, by the force theorem, a k-mesh 1.5 times as fine, with the couplings faded out by 36 Å, changed the mean-field temperature by a median 1%. It changed those stiffnesses and magnon speeds that we would give as values by a median 3%, and one in ten by over 14%, and it reversed the order's stability against small turns in 9 of the metals."]}, "run_times": {"this_property": ["r²SCAN single point (12 atoms, 64 k-points, spin-polarised, light settings): 17 s on 4 vCPUs (AMD EPYC).", "r²SCAN single point with exchange couplings (12 atoms, 400 k-points, spin-polarised): 8.9 min on 16 vCPUs (Intel Xeon).", "UppASD, classical Heisenberg Monte Carlo temperature scan with the model's ground state and spin waves (2 spins and 524 couplings per cell, supercells of some thousands of spins): 7.8 min on 2 vCPUs (AMD EPYC).", "Together these used 2.6 vCPU-hours."]}}